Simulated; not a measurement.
{"formula": "Sr2MgGe2O7", "space_group": "P-42_1m", "property": "point defect", "of": {"defect": "Sb on Ge's site"}, "method": {"name": "r²SCAN supercell at one k-point, searched from several starting structures in PBEsol, relaxed in VASP, given its energies by single points in our DFT code, corrected for its size, and set against HSE06's band edges", "program": "VASP 6.6.1 for the supercells' structures, with our DFT code for their energies, our DFT code for the band edges and the permittivity, and pydefect 0.10.1 for the correction", "known_error": "Twenty donors' levels were 0.15 eV from measured ones on average, but the seven deeper than 0.1 eV were 0.4 off and the worst 1.4; formation energies were 0.5 eV off for Schottky and Frenkel pairs, nearly all in halides, and a like calculation of neutral oxygen vacancies was 0.8 eV off. All those tests but the oxygen vacancies' had VASP's energies for the supercells, and not our DFT code's. The cells weren't relaxed again in our DFT code, which would usually change the energies only slightly. A capture's relaxation and emission peak are more sensitive to that."}, "notes": ["Charges from +1 to −1 were calculated, in a supercell of 48 atoms whose images lie 9.8 Å apart. There, at one mean-value k-point, away from Γ, VASP relaxed eleven defect structures with PBEsol, and then, with r²SCAN, the best at each charge that the defect held. A relaxation stops, often at its first step in the second functional, once it is predicted to gain under 4 meV more in the first or 8 meV in the second, and that gain is counted. One that runs out of steps may have up to 50 meV left. The size correction (after Kumagai and Oba) uses a static permittivity of 7.1 to 9.6 by axis.", "The remaining notes are on the crystal's structure and ground state.", "The gap in r²SCAN is typically 20 to 30% too narrow, by our tests."], "caution": "Some of these results are doubtful; see the notes after them.", "values": {"host_band_gap_eV": 5.49, "stable_charges": [1, 0, -1], "transition_levels": [{"charges": "+1/0", "above_valence_band_eV": 3.49, "below_conduction_band_eV": 2.0}, {"charges": "0/-1", "above_valence_band_eV": 3.95, "below_conduction_band_eV": 1.55}], "formation_energy_with_fermi_level_at_valence_band_top_eV": {"+1": -1.67, "0": 1.82, "-1": 5.77}, "formation_energy_with_fermi_level_in_mid_gap_eV": 1.07, "growth_for_these_energies": {"favours_the_defect": "most", "chemical_potentials_from_elements_at_0_K_eV": {"Sb": -0.12, "Ge": -1.2}, "in_equilibrium_with": ["solid MgO from the Materials Project", "solid Sr₂Sb₂O₅ (structure by analogy)", "solid Sr₂Sb₂O₇ from the Materials Project"]}, "unpaired_electrons": {"+1": 0, "0": 1, "-1": 0}, "capture_of_a_carrier": {"charge_before": 0, "captures": "hole", "zero_phonon_line_eV": 3.49, "relaxation_energy_eV": null, "mean_phonon_energy_meV": null, "huang_rhys_factor": null, "classical_barrier_to_nonradiative_capture_eV": null, "emission_peak_if_radiative_eV": null, "emission_width_at_300_K_eV": null}}, "structure": {"cell": {"a": 8.175, "c": 5.318}, "sites": [["Sr", "4e", 0.1652, 0.6652, 0.4917], ["Mg", "2a", 0, 0, 0], ["Ge", "4e", 0.3572, 0.8572, 0.0505], ["O", "2c", 0, 0.5, 0.817], ["O", "4e", 0.3615, 0.8615, 0.7261], ["O", "8f", 0.0816, 0.1783, 0.7949]], "relaxed_in": "r²SCAN", "starting_structure": "a calculated one from the Materials Project"}, "ground_state": {"method": "r²SCAN", "program": "our DFT code", "energy_above_hull_meV_per_atom": 0, "magnetic_order": "none"}, "notes_on_the_results": {"notes": ["Aligned by the mean electrostatic potential, HSE06's valence-band top lies 0.80 eV below r²SCAN's, and its conduction-band bottom 0.30 eV above r²SCAN's, whose gap is 4.39 eV with the supercell's settings. Unless it is said below, a deep level stays put while those edges move, so its depth changes by that edge's shift.", "The formation energies and levels are from single points in our DFT code with r²SCAN, at the same k-point, on the structures that VASP relaxed: the perfect cell's and the defect's at charges of +1, 0 and −1. The elements' energies are our DFT code's too, as the chemical potentials are. The structures, the spins, the orbitals that decide which states count and the relaxation that follows a capture are VASP's. So are r²SCAN's own gap and band edges above, and the energy by which the perfect crystal traps a carrier, which therefore compares only roughly with the energies here.", "At a charge of +1, it has 4 O at 1.86 to 1.90 Å, where Ge had 4 O at 1.73 to 1.79 Å. At a charge of 0, with one unpaired electron and 91% of the atoms' spin on three O and one Sb, it has 4 O at 1.94 to 1.98 Å, where Ge had 4 O at 1.73 to 1.79 Å, and lies 0.3 Å off the site. At a charge of −1, it has 4 O at 1.99 to 2.08 Å, where Ge had 4 O at 1.73 to 1.79 Å, and lies 0.5 Å off the site.", "At a charge of 0 the defect can capture a hole from the valence-band top, which frees 3.49 eV. The energy that the atoms then give to phonons is too sensitive to the small forces that were left on the initial structure, so it isn't given, and nor is what follows from it. Any error in HSE06's gap passes into these energies. The hole is taken from its band's edge, though by this method it first traps itself in this crystal, by 1.09 eV, which would lower the zero-phonon line by as much.", "O₂ is taken as no richer than at 1000 K and 1 bar, and all else is at 0 K. With the Fermi level less than 1.67 eV above the valence-band top its energy is below zero, so it would form until it had pushed the Fermi level back.", "Only the nearest neighbours are listed, so longer bonds may be left out. HSE06 often makes so wide a gap too narrow, by a few tenths of an eV or, in the widest, by over 2 eV, so levels may lie further from one edge or both than is given, and one just inside the true gap may be missed. The edges' error also passes into the formation energies of charged states, and of those with a shallow or localised carrier."]}, "run_times": {"this_property": ["Our DFT code, r²SCAN single point, 5 runs: from 15 s to 39 s (both of those: 48 atoms, 1 k-point, charged cell) on 4 vCPUs, summing to 2.1 min.", "Our DFT code, HSE06 single point with band energies (24 atoms, 16 k-points, bands at 2 k-points): 69 s on 16 vCPUs (AMD EPYC).", "Our DFT code, r²SCAN single point with band energies (24 atoms, 54 k-points, bands at 4 k-points): 33 s on 4 vCPUs (AMD EPYC).", "Our DFT code, r²SCAN DFPT Γ-point phonons, permittivity and Born charges with their ground state (24 atoms, 24 k-points, further k-points of its own for the field's response): 78 s on 16 vCPUs (AMD EPYC).", "pydefect, finite-size charge corrections, 12 runs: 2 to 3 s each on 4 vCPUs (AMD EPYC), summing to 32 s.", "Its runs, timed or not, include those on the perfect crystal, and any on an element, but not those behind its hull of competing phases."]}}